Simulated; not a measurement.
{"formula": "Tl2GeS3", "space_group": "P-1", "property": "relaxed structure and formation energy", "method": {"name": "r²SCAN+rVV10", "program": "our DFT code", "known_error": "On compounds with a large volume per atom in our tests, it missed measured formation enthalpies by 0.06 eV per atom and volumes by 1.7% on average. Its competing phases and elements may have used any of our builds. Put on one zero, their energies agreed within 0.13 meV per atom in nine of ten, but about one magnetic run in fifty ended in another state."}, "notes": ["A learned potential took the relaxation's first steps, and DFT finished it. No distortion of lower symmetry was looked for, except any that an order of spins or orbitals brings, so the crystal may be unstable against one.", "The values with spin–orbit coupling rest on a further run, with no atom moved. All the others leave it out. In our tests on six compounds, our DFT code and VASP differed by 0.01 eV per atom on average in the coupling's effect on the formation energy.", "The hull is built from a list of measured and predicted phases of these elements, in the same method. Most of those were relaxed by a learned potential and then loosely by DFT, which in a few left the potential's cell as it was.", "Without spin–orbit coupling, which lowers free atoms of Tl, Pb, Bi and Po, the cohesive energy is too high.", "A label such as Tl1 counts that element's sites, in the structure's order.", "The formation energy is relative to hcp Tl, diamond Ge and orthorhombic S₈.", "The gap in r²SCAN+rVV10 is typically 20 to 30% too narrow, by our tests."], "caution": "Some of these results are doubtful; see the notes after them.", "values": {"formation_energy_eV_per_atom": -0.497, "energy_above_hull_meV_per_atom": 0, "cohesive_energy_eV_per_atom": 3.5, "band_gap_eV": 1.74, "gap_is_direct": false, "least_direct_gap_eV": 1.97, "density_g_per_cm3": 6.06, "volume_Å3_per_atom": 26.39, "magnetic_order": "none", "formation_energy_with_spin_orbit_eV_per_atom": -0.447, "band_gap_with_spin_orbit_eV": 1.69, "least_direct_gap_with_spin_orbit_eV": 1.86, "dimensions_of_bonding": 3, "is_polar": false, "nearest_neighbours_Å": {"Ge–S": 2.17, "Tl–S": 2.99}, "neighbours": {"Tl1": "8 S at 3.04 to 3.75 Å [1 more S at 4.30 Å]", "Tl2": "7 S at 2.99 to 3.51 Å", "Ge": "4 S at 2.17 to 2.28 Å [GeS₄ tetrahedron, angles 95 to 116°]", "S1": "2 Ge at 2.27 and 2.28 Å (85° apart) and 5 Tl at 3.44 to 3.70 Å", "S2": "1 Ge at 2.17 Å and 5 Tl at 3.14 to 3.50 Å", "S3": "1 Ge at 2.18 Å and 4 Tl at 2.99 to 3.27 Å"}, "shortest_distances_of_other_pairs_Å": {"Ge–Ge": 3.07, "Tl–Ge": 3.6, "Tl–Tl": 3.9}, "lowest_mixture_of_other_formulas": [{"formula": "Tl2Ge2S5", "space_group": "C2/c", "share_of_atoms": 0.5, "formation_energy_eV_per_atom": -0.485, "structure_is_from": "the Materials Project"}, {"formula": "Tl4GeS4", "space_group": "Cc", "share_of_atoms": 0.5, "formation_energy_eV_per_atom": -0.496, "structure_is_from": "the Materials Project"}], "energy_above_that_mixture_meV_per_atom": -7}, "measured": ["Measured: band gap 2.3 eV.", "Measured: density 5.83 g/cm³ (triclinic, directly measured density).", "Measured: density 5.66 g/cm³ (triclinic, directly measured density)."], "structure": {"cell": {"a": 6.699, "b": 6.655, "c": 8.385, "alpha": 90.83, "beta": 68.78, "gamma": 67.44}, "sites": [["Tl", "2i", 0.1131, 0.059, 0.1714], ["Tl", "2i", 0.2548, 0.3127, 0.6126], ["Ge", "2i", 0.4307, 0.4527, 0.1862], ["S", "2i", 0.2375, 0.5284, 0.0046], ["S", "2i", 0.2454, 0.7114, 0.4142], ["S", "2i", 0.4907, 0.8842, 0.7663]], "relaxed_in": "r²SCAN+rVV10", "before_relaxation": {"source": "a calculated one from the Materials Project", "space_group": "P-1", "cell": {"a": 6.822, "b": 6.854, "c": 8.45, "alpha": 89.8, "beta": 68.45, "gamma": 66.78}, "sites": [["Tl", "2i", 0.121, 0.0535, 0.1749], ["Tl", "2i", 0.2636, 0.3157, 0.6152], ["Ge", "2i", 0.4301, 0.4515, 0.1853], ["S", "2i", 0.2395, 0.535, 0.0053], ["S", "2i", 0.2514, 0.703, 0.4097], ["S", "2i", 0.4961, 0.876, 0.7642]]}}, "notes_on_the_results": {"notes": ["Through its 8 S, Tl1 shares faces with 4 Tl, edges with 6 Tl and 4 Ge, and corners with 7 Tl and 3 Ge. Through its 7 S, Tl2 shares faces with 3 Tl, edges with 7 Tl and 3 Ge, and corners with 5 Tl and 3 Ge. Through its 4 S, Ge shares edges with 7 Tl and 1 Ge, and corners with 6 Tl.", "Learned potentials relaxed some other structures of this formula and put them higher, and DFT didn't calculate them, so one may still be lower.", "No moments survive from a start with parallel spins.", "The band gap is indirect, from a point near k = (0.59, 0.34, −0.02) to a point near k = (−0.02, 0.2, 0.44). The least direct gap lies at the zone-boundary point k = (0.5, 0.5, 0). Here k is in the reciprocal axes of the conventional cell."]}, "run_times": {"relaxation_and_ground_state": ["Our DFT code, r²SCAN+rVV10 single point (12 atoms, 36 k-points, spin-polarised): 9 s on 16 vCPUs (AMD EPYC).", "Our DFT code, r²SCAN+rVV10 single point (12 atoms, 3×3×3 k-mesh): 10 s on 4 vCPUs (AMD EPYC).", "Our DFT code, r²SCAN+rVV10 relaxation, 2 runs (12 atoms): 11 s (120 k-points, 2 steps) and 17 s (36 k-points, 9 steps) on 16 vCPUs (AMD EPYC).", "Our DFT code, r²SCAN+rVV10 single point with band energies, 3 runs (12 atoms, 36 k-points): from 7 s (bands at 15 k-points) to 11 s (bands at 102 k-points) on 16 vCPUs (AMD EPYC), summing to 27 s.", "Our DFT code, r²SCAN+rVV10+SOC single point with band energies (12 atoms, 3×3×3 k-mesh, bands at 13 k-points): 12 s on 16 vCPUs (AMD EPYC).", "Together these used 21 vCPU-minutes."]}}